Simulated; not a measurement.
{"formula": "Cu2SnS2", "space_group": "Pm", "property": "effective masses", "method": {"name": "r²SCAN without spin–orbit coupling or phonons, as the bare bands' conductivity masses, averaged over each edge's carriers at 300 K", "program": "The DFT code and BoltzTraP2 26.3.1"}, "notes": ["A carrier's mass is the harmonic mean over directions.", "The distance to the next band is the least at one k-point, among the states within 0.1 eV of the edge.", "Spin–orbit coupling on its heavy atoms can change the masses markedly.", "Coordinates of k are in the reciprocal axes of the conventional cell.", "The remaining notes are on the crystal's structure and ground state.", "r²SCAN puts Cu's and Ag's filled d levels too high, so such a compound's gap is typically 0.6 to 1.1 eV too narrow, and can close."], "caution": "Some of these results are doubtful; see the notes after them.", "values": {"electron_mass_mₑ": 0.4, "electron_masses_by_direction_mₑ": {"at 6° from a": 0.28, "along b": 0.31, "at 6° from the normal to the ab plane": 1.7}, "electron_density_of_states_mass_mₑ": 0.75, "effective_density_of_conduction_states_at_300_K_per_cm3": 1.6e+19, "conduction_bottom_at": "near k = (0.01, 0, 0.12)", "distance_to_the_next_conduction_band_eV": 1.53, "hole_mass_mₑ": 0.89, "hole_masses_by_direction_mₑ": {"along b": 0.51, "at 3° from c": 0.82, "at 3° from the normal to the bc plane": 6.2}, "hole_density_of_states_mass_mₑ": 2.1, "effective_density_of_valence_states_at_300_K_per_cm3": 7.7e+19, "valence_top_at": "Γ", "distance_to_the_next_valence_band_eV": 0.04}, "structure": {"cell": {"a": 4.289, "b": 3.869, "c": 6.351, "beta": 109.23}, "sites": [["Cu", "1a", 0, 0, 0], ["Cu", "1b", 0.359, 0.5, 0.9006], ["Sn", "1a", 0.6546, 0, 0.4091], ["S", "1a", 0.4754, 0, 0.7646], ["S", "1b", 0.2089, 0.5, 0.2111]], "relaxed_in": "r²SCAN", "starting_structure": "a calculated one from the Alexandria database"}, "ground_state": {"method": "r²SCAN", "program": "dft", "energy_above_hull_meV_per_atom": 108, "magnetic_order": "none"}, "notes_on_the_results": {"notes": ["HSE06 puts the valence top at zone-boundary point k = (0.5, 0, 0), so the holes' masses may differ from these.", "The gap of these bands, 0.69 eV, is well under HSE06's with spin–orbit coupling, 1.17, so a light band's mass is probably too light."], "on_the_method": {"known_error": "These bands' gap is far from HSE06's, which our tests don't cover, and a light band's mass can then be off by a factor of two or more."}}, "run_times": {"this_property": ["r²SCAN single point with band energies, 6 runs (5 atoms, 216 k-points): from 6 s (bands at 1 k-point) to 15 s (bands at 248 k-points) on 4 vCPUs (AMD EPYC), summing to 74 s.", "BoltzTraP2, band interpolation and Boltzmann transport (5 atoms, 3 bands, 637 irreducible k-points): 11 s on 4 vCPUs (Intel Xeon).", "Together these used 5.7 vCPU-minutes."]}}